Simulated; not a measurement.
{"formula": "C6H7BrClN", "space_group": "Pca2_1", "property": "Bader charges", "method": {"name": "r²SCAN+rVV10, with Bader's analysis of the density", "program": "our DFT code", "known_error": "In our tests on over 100 crystals, our DFT code's and VASP's mean charges of an element differed by 0.01 e in the median, and by about 0.3 e at most, in perchlorates, where our DFT code's match a calculation with all the electrons."}, "notes": ["Sites are numbered by element in the order of the structure's list, and are given only where an element's atoms differ by 0.05 e or more.", "A Bader charge is not an oxidation state: in a salt it's usually smaller, and in an alloy it also counts how the atoms share the space.", "Our own script averages the atoms' charges, and gives any maximum of the density on a bond between two like atoms of a non-metal or metalloid to those atoms.", "The remaining notes are on the crystal's structure and ground state.", "In a crystal of molecules, the gap in r²SCAN+rVV10 was typically 35 to 45% narrower than by G₀W₀ in our tests."], "values": {"mean_charges_e": {"C": 0.06, "H": 0.26, "N": -1.18, "Br": -0.72, "Cl": -0.26}, "charges_of_unlike_sites_e": {"C1": 0.26, "C2": 0.02, "C3": 0.0, "C4": 0.04, "C5": 0.04, "C6": -0.01, "H1": 0.48, "H2": 0.48, "H3": 0.48, "H4": 0.1, "H5": 0.09, "H6": 0.1, "H7": 0.08}, "mean_basin_volumes_Å3": {"C": 10.6, "H": 4.8, "N": 13.5, "Br": 41.0, "Cl": 29.2}}, "structure": {"cell": {"a": 16.077, "b": 5.64, "c": 8.061}, "sites": [["C", "4a", 0.1659, 0.1704, 0], ["C", "4a", 0.1648, 0.2365, 0.4643], ["C", "4a", 0.1944, 0.369, 0.9164], ["C", "4a", 0.1958, 0.0401, 0.5475], ["C", "4a", 0.2192, 0.0021, 0.066], ["C", "4a", 0.2205, 0.3999, 0.3986], ["H", "4a", 0.0443, 0.1735, 0.9127], ["H", "4a", 0.0552, 0.2806, 0.1013], ["H", "4a", 0.0601, -0.0181, 0.0737], ["H", "4a", 0.0984, 0.2656, 0.4546], ["H", "4a", 0.1506, 0.4957, 0.8661], ["H", "4a", 0.1953, 0.8488, 0.1313], ["H", "4a", 0.196, 0.553, 0.3338], ["N", "4a", 0.0765, 0.1455, 0.0233], ["Br", "4a", 0.0285, 0.6428, 0.2067], ["Cl", "4a", 0.1271, 0.8367, 0.6338]], "relaxed_in": "r²SCAN+rVV10", "starting_structure": "a measured one from the Crystallography Open Database"}, "ground_state": {"method": "r²SCAN+rVV10", "program": "our DFT code", "energy_above_hull_meV_per_atom": 165, "magnetic_order": "none"}, "run_times": {"this_property": ["Our DFT code, r²SCAN+rVV10 single point with Bader charges (64 atoms, 60 k-points): 20 s on 16 vCPUs (AMD EPYC)."]}}